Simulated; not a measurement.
{"formula": "CsK2BP2", "space_group": "C2/c", "property": "orbital make-up of the electronic states", "method": {"name": "r²SCAN+rVV10, with Löwdin's projections of the states", "program": "our DFT code", "known_error": "In our tests on 61 crystals, our DFT code and VASP agreed within 0.05 eV on a centre and 1 point on a share nine times in ten, but another choice of orbitals often changes a share by 10 to 60% of itself, and typically moves a centre by 0.1 eV, or by 0.3 for an early metal's d and 0.7 for a metal's p."}, "notes": ["Our DFT code projects the states on free atoms' orbitals, made orthogonal by Löwdin's method, and our own script averages over energy, so counts and shares are approximate.", "A shell's centre is the mean energy of the middle 80% of its filled states, over all its element's atoms, and its marks are the means around their 10% and 90% points. Its count includes its share of the bonds, so a formally empty shell has one too.", "Energies are from the valence-band top, and states are counted down to −17 eV. A shell may have gaps between its marks, so its centre is a mean and needn't be a level. Weight in a distant band can pull a mark far out, and the centre too.", "The shares of the highest filled and the lowest empty state are means over any states that are degenerate with them. Those within 0.3 eV can differ, since a flatter band nearby can outweigh that state.", "The empty d shell of Cs isn't projected on, so the other atoms' shares take in part of that weight.", "These states are calculated without spin–orbit coupling, which would split Cs 5p.", "The remaining notes are on the crystal's structure and ground state.", "The gap in r²SCAN+rVV10 is typically 20 to 30% too narrow, by our tests."], "caution": "Some of these results are doubtful; see the notes after them.", "structure": {"cell": {"a": 10.028, "b": 8.681, "c": 9.105, "beta": 109.54}, "sites": [["Cs", "4e", 0, 0.1622, 0.25], ["K", "8f", 0.205, 0.4547, 0.9843], ["B", "4e", 0, 0.7701, 0.25], ["P", "8f", 0.1339, 0.2313, 0.6632]], "relaxed_in": "r²SCAN+rVV10", "starting_structure": "a calculated one from the Open Quantum Materials Database"}, "values": {"filled_shells": {"Cs 5p": {"electrons_per_atom": 5.9, "centre_eV": -8.96, "lower_mark_eV": -9.3, "upper_mark_eV": -8.8}, "K 3p": {"electrons_per_atom": 6.0, "centre_eV": -14.42, "lower_mark_eV": -14.5, "upper_mark_eV": -14.3}, "B 2p": {"electrons_per_atom": 2.6, "centre_eV": null, "lower_mark_eV": null, "upper_mark_eV": -1.9}, "P 3p": {"electrons_per_atom": 4.2, "centre_eV": -1.57, "lower_mark_eV": -4.1, "upper_mark_eV": -0.3}}, "shares_within_0.3_eV_of_the_valence_band_top_percent": {"P 3p": 93, "B 2p": 1, "the rest": 6}, "shares_within_0.3_eV_of_the_conduction_band_bottom_percent": {"B 2p": 7, "P 3p": 4, "the rest": 89}, "shares_of_the_highest_filled_state_percent": {"P 3p": 97, "the rest": 3}, "shares_of_the_lowest_empty_state_percent": {"P 3p": 2, "the rest": 98}}, "ground_state": {"method": "r²SCAN+rVV10", "program": "our DFT code", "energy_above_hull_meV_per_atom": 10, "magnetic_order": "none"}, "notes_on_the_results": {"notes": ["Part of B 2p lies far down, among the s bands, which pull its lower mark down to −9.7 eV, and can pull its centre too, which comes out at −3.77 eV, so neither is given as a value.", "The highest energy at which Cs 5p holds most of the states is −8.56 eV, and the next band begins 4.15 eV above that. The highest energy at which K 3p holds most of the states is −14.31 eV, and the next band begins 3.45 eV above that.", "The rest of the states lies in shells that aren't named, such as most elements' outer s, or in no orbital, as between the atoms. At the conduction-band bottom it is so large that the named shells are a poor description. Most metals' empty p shells aren't projected on, so their neighbours' counts and shares take in part of that weight."]}, "run_times": {"this_property": ["Our DFT code, r²SCAN+rVV10 single point with density of states (12 atoms, 48 k-points, 567-point k-mesh for the density of states): 25 s on 16 vCPUs (AMD EPYC)."]}}